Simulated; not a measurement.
{"formula": "WCrNiIr", "space_group": "Pmmm", "property": "magnetic ordering temperature, exchange couplings and magnons", "method": {"name": "r²SCAN linear response, with a classical Monte Carlo", "program": "The DFT code and UppASD 6.0.2"}, "notes": ["The spins are turned slightly, with all the electrons free to relax, and the energy is mapped on E = −Σ J e·e over pairs of unit vectors, so a positive J favours parallel spins.", "The Curie–Weiss temperature is much rougher than an ordering temperature, and can have the wrong sign where couplings compete.", "A coupling's neighbours are the number of such pairs that an atom of its first site has, on average.", "The values leave out spin–orbit coupling.", "The remaining notes are on the crystal's structure and ground state.", "r²SCAN puts the magnetic metals Cr, Fe and Co too low in energy beside many of their compounds, so one that has been made can seem unstable, most of all where that element is among its competing phases.", "r²SCAN can give a metal moments that are too large, or that the real one lacks, and can choose the wrong order."], "caution": "Some of these results are doubtful; see the notes after them.", "values": {"curie_temperature_K": 756, "mean_field_temperature_K": 890, "curie_weiss_temperature_K": 890, "model_keeps_the_order": true, "magnon_bandwidth_meV": 719, "spin_wave_stiffness_meV_Å2": 2030, "exchange_stiffness_pJ_per_m": 16, "mean_spins_with_what_they_induce_μB": {"Cr": 1.01}, "chief_couplings": [{"pair": "Cr–Cr", "distance_Å": 3.7, "neighbours": 2, "J_meV": 17.5}, {"pair": "Cr–Cr", "distance_Å": 3.7, "neighbours": 2, "J_meV": 2.4}, {"pair": "Cr–Cr", "distance_Å": 3.83, "neighbours": 2, "J_meV": 20.9}, {"pair": "Cr–Cr", "distance_Å": 5.23, "neighbours": 4, "J_meV": 21.6}, {"pair": "Cr–Cr", "distance_Å": 5.33, "neighbours": 8, "J_meV": 6.2}, {"pair": "Cr–Cr", "distance_Å": 6.48, "neighbours": 8, "J_meV": -1.2}, {"pair": "Cr–Cr", "distance_Å": 7.39, "neighbours": 2, "J_meV": 2.6}, {"pair": "Cr–Cr", "distance_Å": 7.39, "neighbours": 2, "J_meV": 0.8}, {"pair": "Cr–Cr", "distance_Å": 10.46, "neighbours": 4, "J_meV": 4.2}]}, "structure": {"cell": {"a": 3.696, "b": 3.699, "c": 3.834}, "sites": [["W", "1a", 0, 0, 0], ["Cr", "1f", 0.5, 0.5, 0], ["Ni", "1d", 0.5, 0, 0.5], ["Ir", "1g", 0, 0.5, 0.5]], "relaxed_in": "r²SCAN", "starting_structure": "a calculated one from the Alexandria database"}, "ground_state": {"method": "r²SCAN", "program": "dft", "energy_above_hull_meV_per_atom": 101, "magnetic_order": "ferromagnetic"}, "notes_on_the_results": {"notes": ["In this calculation it is a metal. The moments on W (0.41 μB) and Ni (0.19 μB) count as induced, and not as spins. Induced moments are by Hirshfeld's partitioning.", "All of one atom's couplings add up to: Cr +230 meV. The model fades them out between 12 and 24 Å, and each sum is of the faded ones, though the chief couplings are given whole.", "In the model this order is stable against every small turn, so no spiral, canting or other order lies lower.", "Moments this small change their size as they turn, which the model leaves out, so the temperatures may be wrong by a factor of two or more.", "The magnons are from linear spin-wave theory without anisotropy. Their stiffness is the geometric mean of three principal values that run from 1500 to 2600 meV Å². The higher magnons would be broadened by the electrons' spin flips. The model holds these small moments at a fixed size, so its magnons may be far off.", "The response is on a k-mesh of 2,197 points, with a smearing of 0.1 eV.", "A metal's distant couplings converge slowly. In our test on 142 metals of up to 16 atoms, by the force theorem, a k-mesh 1.5 times as fine, with the couplings faded out by 36 Å, changed the mean-field temperature by a median 1%. It changed those stiffnesses and magnon speeds that we would give as values by a median 3%, and one in ten by over 14%, and it reversed the order's stability against small turns in 9 of the metals."]}, "run_times": {"this_property": ["r²SCAN single point (4 atoms, 250 k-points, spin-polarised, light settings): 7 s on 4 vCPUs (AMD EPYC).", "r²SCAN single point with exchange couplings (4 atoms, 13×13×13 k-mesh, spin-polarised): 9.9 min on 8 vCPUs (Intel Xeon).", "UppASD, classical Heisenberg Monte Carlo temperature scan with the model's ground state and spin waves (1 spin and 550 couplings per cell, supercells of some thousands of spins): 3.8 min on 4 vCPUs (AMD EPYC).", "Together these used 95 vCPU-minutes."]}}